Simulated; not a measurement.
{"series": "The ions of FeFₙ, in the gas", "what_changes": "the number of F ligands, n", "about": "These values are gathered from the members' own records, and the series may have further members that aren't given here. A pair of members is compared in the methods that have both. The methods disagree on it if two put it in opposite orders, each by more than any stated margin, and it's otherwise too close to tell if one is within that margin. Signs are counted likewise. A percentage is null where the mean size is within the margin. Agreement between methods doesn't show that they're right.", "quantities": [{"quantity": "the vertical ionisation energy, in eV", "methods_and_checks": ["Single points in PySCF, in a triple-zeta basis with diffuse functions (quadruple zeta for CCSD(T)), on ωB97X-D3(BJ) structures, with a shared spin–orbit shift and, unless the value is vertical, zero-point energy. A member may never have been made. The check that follows covers only the members that are marked as within it. On 24 measured vertical ionisation energies of transition metals' compounds (d⁰ and d¹⁰ halides and oxides, metallocenes and two carbonyls), ωB97M-V is off by a mean of 0.22 eV (2.3%), which passes the limit of 5% that was set beforehand, as do its trends."], "members": [{"member": "FeF", "note": "The quartet of FeF lies too close to its sextet to be sure of its spin.", "ωB97M-V": 8.17, "PBE0-D3(BJ)": 8.37, "r²SCAN-D4": 8.44, "B2GP-PLYP-D3(BJ)": 8.32, "CCSD(T)": 8.36}, {"member": "FeF2", "ωB97M-V": 11.14, "PBE0-D3(BJ)": 10.93, "r²SCAN-D4": 10.56, "B2GP-PLYP-D3(BJ)": 11.13, "CCSD(T)": 10.89}, {"member": "FeF3", "note": "CCSD(T) is unsure, since its triples move it by 0.69 eV for this value. In the reference determinant of CCSD(T), FeF3⁺ at the neutral's structure is a mixture of spins (⟨S²⟩ is 6.58, against 6.00 for a pure quintet), which makes CCSD(T) and B2GP-PLYP-D3(BJ) less sure.", "ωB97M-V": 13.47, "PBE0-D3(BJ)": 13.17, "r²SCAN-D4": 12.37, "B2GP-PLYP-D3(BJ)": 14.06, "CCSD(T)": 13.65}], "agreement": {"margin": 0.05, "all methods": {"on_each_member's_sign": {"agree": 3, "disagree": 0}, "on_each_pair's_order": {"agree": 3, "disagree": 0}}, "PBE0-D3(BJ) against ωB97M-V": {"on_each_member's_sign": {"agree": 3, "disagree": 0}, "on_each_pair's_order": {"agree": 3, "disagree": 0}, "mean_difference": -0.103, "mean_absolute_difference_as_percent_of_the_mean_size": 2.2, "mean_absolute_difference_in_changes_between_members_as_percent_of_their_mean_size": 9.4}, "r²SCAN-D4 against ωB97M-V": {"on_each_member's_sign": {"agree": 3, "disagree": 0}, "on_each_pair's_order": {"agree": 3, "disagree": 0}, "mean_difference": -0.47, "mean_absolute_difference_as_percent_of_the_mean_size": 5.9, "mean_absolute_difference_in_changes_between_members_as_percent_of_their_mean_size": 25.8}, "B2GP-PLYP-D3(BJ) against ωB97M-V": {"on_each_member's_sign": {"agree": 3, "disagree": 0}, "on_each_pair's_order": {"agree": 3, "disagree": 0}, "mean_difference": 0.243, "mean_absolute_difference_as_percent_of_the_mean_size": 2.3, "mean_absolute_difference_in_changes_between_members_as_percent_of_their_mean_size": 11.3}, "CCSD(T) against ωB97M-V": {"on_each_member's_sign": {"agree": 3, "disagree": 0}, "on_each_pair's_order": {"agree": 3, "disagree": 0}, "mean_difference": 0.04, "mean_absolute_difference_as_percent_of_the_mean_size": 1.9, "mean_absolute_difference_in_changes_between_members_as_percent_of_their_mean_size": 8.3}}}, {"quantity": "the adiabatic ionisation energy, in eV", "methods_and_checks": ["Single points in PySCF, in a triple-zeta basis with diffuse functions (quadruple zeta for CCSD(T)), on ωB97X-D3(BJ) structures, with a shared spin–orbit shift and, unless the value is vertical, zero-point energy. A member may never have been made. Each ion has the lowest form that any start reached. Other isomers weren't searched for, and may lie lower. The check that follows covers only the members that are marked as within it. On 23 measured adiabatic ionisation energies of transition metals' compounds (small oxides, carbonyls, Cp compounds and three monofluorides), ωB97M-V is off by a mean of 0.22 eV (2.9%), which passes the limit of 5% that was set beforehand, as do its trends."], "members": [{"member": "FeF", "note": "The quartet of FeF lies too close to its sextet to be sure of its spin.", "ωB97M-V": 8.07, "PBE0-D3(BJ)": 8.26, "r²SCAN-D4": 8.31, "B2GP-PLYP-D3(BJ)": 8.22, "CCSD(T)": 8.25}, {"member": "FeF2", "ωB97M-V": 10.96, "PBE0-D3(BJ)": 10.76, "r²SCAN-D4": 10.38, "B2GP-PLYP-D3(BJ)": 10.97, "CCSD(T)": 10.73}, {"member": "FeF3", "note": "CCSD(T) is unsure, since its triples move it by 0.87 eV for this value.", "ωB97M-V": 12.77, "PBE0-D3(BJ)": 12.53, "r²SCAN-D4": 11.8, "B2GP-PLYP-D3(BJ)": 13.21, "CCSD(T)": 12.85}], "agreement": {"margin": 0.05, "all methods": {"on_each_member's_sign": {"agree": 3, "disagree": 0}, "on_each_pair's_order": {"agree": 3, "disagree": 0}}, "PBE0-D3(BJ) against ωB97M-V": {"on_each_member's_sign": {"agree": 3, "disagree": 0}, "on_each_pair's_order": {"agree": 3, "disagree": 0}, "mean_difference": -0.0833, "mean_absolute_difference_as_percent_of_the_mean_size": 2.0, "mean_absolute_difference_in_changes_between_members_as_percent_of_their_mean_size": 9.1}, "r²SCAN-D4 against ωB97M-V": {"on_each_member's_sign": {"agree": 3, "disagree": 0}, "on_each_pair's_order": {"agree": 3, "disagree": 0}, "mean_difference": -0.437, "mean_absolute_difference_as_percent_of_the_mean_size": 5.6, "mean_absolute_difference_in_changes_between_members_as_percent_of_their_mean_size": 25.7}, "B2GP-PLYP-D3(BJ) against ωB97M-V": {"on_each_member's_sign": {"agree": 3, "disagree": 0}, "on_each_pair's_order": {"agree": 3, "disagree": 0}, "mean_difference": 0.2, "mean_absolute_difference_as_percent_of_the_mean_size": 1.9, "mean_absolute_difference_in_changes_between_members_as_percent_of_their_mean_size": 9.1}, "CCSD(T) against ωB97M-V": {"on_each_member's_sign": {"agree": 3, "disagree": 0}, "on_each_pair's_order": {"agree": 3, "disagree": 0}, "mean_difference": 0.01, "mean_absolute_difference_as_percent_of_the_mean_size": 1.5, "mean_absolute_difference_in_changes_between_members_as_percent_of_their_mean_size": 8.7}}}, {"quantity": "the adiabatic electron affinity, in eV", "methods_and_checks": ["Single points in PySCF, in a triple-zeta basis with diffuse functions (quadruple zeta for CCSD(T)), on ωB97X-D3(BJ) structures, with a shared spin–orbit shift and, unless the value is vertical, zero-point energy. A member may never have been made. Each ion has the lowest form that any start reached. Other isomers weren't searched for, and may lie lower. The check that follows covers only the members that are marked as within it. On 36 measured adiabatic electron affinities of transition metals' compounds (mostly oxides and carbonyls, with only two halides), ωB97M-V is off by a mean of 0.20 eV (9.8%), which passes the limit of 12% that was set beforehand, as do its trends."], "members": [{"member": "FeF", "note": "The quartet of FeF lies too close to its sextet to be sure of its spin.", "ωB97M-V": 1.54, "PBE0-D3(BJ)": 1.3, "r²SCAN-D4": 1.39, "B2GP-PLYP-D3(BJ)": 1.32, "CCSD(T)": 1.43}, {"member": "FeF2", "note": "In the reference determinant of CCSD(T), FeF2⁻ is a mixture of spins (⟨S²⟩ is 4.22, against 3.75 for a pure quartet), which makes CCSD(T) and B2GP-PLYP-D3(BJ) less sure.", "ωB97M-V": 1.5, "PBE0-D3(BJ)": 1.34, "r²SCAN-D4": 1.53, "B2GP-PLYP-D3(BJ)": 1.22, "CCSD(T)": 1.36}, {"member": "FeF3", "ωB97M-V": 3.51, "PBE0-D3(BJ)": 3.25, "r²SCAN-D4": 2.97, "B2GP-PLYP-D3(BJ)": 3.5, "CCSD(T)": 3.24}], "agreement": {"margin": 0.05, "all methods": {"on_each_member's_sign": {"agree": 3, "disagree": 0}, "on_each_pair's_order": {"agree": 2, "disagree": 1}}, "PBE0-D3(BJ) against ωB97M-V": {"on_each_member's_sign": {"agree": 3, "disagree": 0}, "on_each_pair's_order": {"agree": 2, "disagree": 0, "too_close_to_tell": 1}, "mean_difference": -0.22, "mean_absolute_difference_as_percent_of_the_mean_size": 10.1, "mean_absolute_difference_in_changes_between_members_as_percent_of_their_mean_size": 5.0}, "r²SCAN-D4 against ωB97M-V": {"on_each_member's_sign": {"agree": 3, "disagree": 0}, "on_each_pair's_order": {"agree": 2, "disagree": 0, "too_close_to_tell": 1}, "mean_difference": -0.22, "mean_absolute_difference_as_percent_of_the_mean_size": 11.0, "mean_absolute_difference_in_changes_between_members_as_percent_of_their_mean_size": 28.4}, "B2GP-PLYP-D3(BJ) against ωB97M-V": {"on_each_member's_sign": {"agree": 3, "disagree": 0}, "on_each_pair's_order": {"agree": 2, "disagree": 0, "too_close_to_tell": 1}, "mean_difference": -0.17, "mean_absolute_difference_as_percent_of_the_mean_size": 7.8, "mean_absolute_difference_in_changes_between_members_as_percent_of_their_mean_size": 13.4}, "CCSD(T) against ωB97M-V": {"on_each_member's_sign": {"agree": 3, "disagree": 0}, "on_each_pair's_order": {"agree": 2, "disagree": 0, "too_close_to_tell": 1}, "mean_difference": -0.173, "mean_absolute_difference_as_percent_of_the_mean_size": 7.9, "mean_absolute_difference_in_changes_between_members_as_percent_of_their_mean_size": 8.0}}}, {"quantity": "the peak of the total cross section for ionisation by electrons, in Å²", "methods_and_checks": ["The binary-encounter-Bethe (BEB) model, on PySCF's Hartree–Fock orbitals with its threshold moved to DFT's ionisation energy, or on G₀W₀'s levels from ωB97X-D3(BJ). Both have core potentials beyond Ne. On 1 measured peak cross section of a transition metal's compound, BEB on Hartree–Fock's levels is off by 0.30 Å² (2.0%), but that is too few to judge."], "members": [{"member": "FeF", "note": "The quartet of FeF lies too close to its sextet to be sure of its spin.", "BEB on Hartree–Fock's levels": 4.37, "BEB on G₀W₀'s levels": 5.13}, {"member": "FeF2", "BEB on Hartree–Fock's levels": 4.94, "BEB on G₀W₀'s levels": 6.03}, {"member": "FeF3", "BEB on Hartree–Fock's levels": 5.59, "BEB on G₀W₀'s levels": 6.81}], "agreement": {"BEB on G₀W₀'s levels against BEB on Hartree–Fock's levels": {"on_each_member's_sign": {"agree": 3, "disagree": 0}, "on_each_pair's_order": {"agree": 3, "disagree": 0}, "mean_difference": 1.02, "mean_absolute_difference_as_percent_of_the_mean_size": 20.6, "mean_absolute_difference_in_changes_between_members_as_percent_of_their_mean_size": 37.7}}}, {"quantity": "the mean static electronic polarisability, in Å³", "methods_and_checks": ["ωB97M-V without its VV10 term, in PySCF, with all electrons in x2c-TZVPPall and diffuse functions. The polarisability is the electronic part alone, from the dipole in small static fields. The check that follows covers only the members that are marked as within it. On 16 measured polarisabilities (of hydrides, halides, three metallocenes and OsO4), ωB97M-V is off by a mean of 0.31 Å³ (3.6%), which passes the limit of 6% that was set beforehand, as do its trends."], "members": [{"member": "FeF", "note": "The quartet of FeF lies too close to its sextet to be sure of its spin.", "ωB97M-V": 6.42}, {"member": "FeF2", "ωB97M-V": 3.43}, {"member": "FeF3", "ωB97M-V": 4.31}]}]}